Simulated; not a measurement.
{"guest": "Pt", "face": "NiSi(010)", "about": "Pt in place of Si, from the face inwards. That bears on whether it gathers at the face of a growing film of NiSi, or is buried in it. The face was cut from the crystal with a = 5.16, b = 3.36, c = 5.60 Å, with Ni and Si outermost.", "method": "Plane-wave PAW DFT in VASP 6.6.1, with its usual datasets at 450 eV. rev-vdW-DF2 made the structures, from the proposals of the learned potential PET-MAD. RPBE, BEEF-vdW and r²SCAN+rVV10 are single points on those, with all lengths scaled to each one's own lattice. The face is an ideal one, in a small cell with no other defect, and energies are electronic unless they say otherwise. The slab is Ni28Si28, 10.0 Å thick with its lowest 16 atoms held, in a cell of 0.58 nm² by 23.6 Å. Its k-mesh is 3×3 for structures and 5×5 for energies, which are extrapolated from a Gaussian smearing of 0.2 eV, and have a dipole correction. The slab's runs have no spin, and each state was tested for a magnet from one start in rev-vdW-DF2. Against rev-vdW-DF2's, lengths are +1.0% in RPBE, +0.5% in BEEF-vdW, -0.8% in r²SCAN+rVV10. The guest is counted from solid Pt, and the atom that it replaces from solid Si, which needn't be in equilibrium with this compound.", "search": "One Si atom was replaced in each of 4 of its planes. At each site, PET-MAD relaxed 32 starts up to 1.5 Å off the site, and DFT the lowest one or two that stayed within 2.4 Å of it and left the other atoms on theirs. Any structure in which whole planes of the film had slid was set aside, even if lower, since these values are for the unfaulted film. The guest may be lower between the atoms, on top of the face, or where a neighbour has filled the site, none of which is sought here, and nor is any barrier.", "known_errors": ["Our check against measurements, mostly quoted ones, had only lone atoms in pure metals, with no halogen and only two on a lattice site. It added the interstitials' zero-point energies. For the deepest H's energy against the enthalpy of solution in the bulk, in 14 cases (H), rev-vdW-DF2 was off by a mean 0.11 eV (24% of their mean size), and by 21% in the changes between them, which met our mark. The first figure is 42% in RPBE, 52% in BEEF-vdW and 23% in r²SCAN+rVV10. For the face's state against the deepest, beside the enthalpy of segregation, in 15 cases (C, S, Si and H), rev-vdW-DF2 was off by a mean 0.29 eV (23% of their mean size), and by 56% in the changes between them, which missed our mark. The first figure is 25% in RPBE, 25% in BEEF-vdW and 30% in r²SCAN+rVV10. Those on a lattice site were off by 0.70 eV (50%) and 0.75 eV (79%), against measurements that we had marked beforehand as weak.", "In random samples, the differences between a case's states and tops moved by a mean 0.01 eV (1% of their mean size) and at most 0.10 eV, in 174 cases, with two more k-points each way in rev-vdW-DF2. Lone atoms' formation energies then moved by a mean 0.01 eV (1% of their mean size) and at most 0.14 eV, in 171 cases. The Bader charges' grid wasn't tested.", "Our DFT code, a second code with its own datasets, differed on the energies between states and tops by a mean 0.02 eV (1% of their mean size) and at most 0.14 eV, in 122 cases, and in r²SCAN+rVV10 by a mean 0.02 eV (1% of their mean size) and at most 0.15 eV, in 122 cases. It didn't repeat the formation energies.", "On lattice sites, a larger slab moved those differences in rev-vdW-DF2 by a mean 0.11 eV (13% of their mean size) and at most 0.53 eV, in 18 cases, and the formation energies by a mean 0.09 eV (5% of their mean size) and at most 0.59 eV, in 20 cases.", "Between the atoms, a larger slab moved those differences in rev-vdW-DF2 by a mean 0.08 eV (4% of their mean size) and at most 0.37 eV, in 9 cases, and the formation energies by a mean 0.05 eV (4% of their mean size) and at most 0.20 eV, in 9 cases.", "With three times the starts, on the same potential, 1 of 119 states and 1 of 15 tops were new or over 0.05 eV lower."], "sites": [{"site_under_the_outermost_atoms_Å": 0.0, "the_guest_lies": "in the site", "formation_energy_eV": {"rev-vdW-DF2": 0.6, "RPBE": 0.31, "BEEF-vdW": 0.28, "r²SCAN+rVV10": 0.54, "range": "0.32 eV, 74% of their mean size", "signs": "agree"}, "energy_over_that_at_5.0_Å_eV": {"rev-vdW-DF2": -0.91, "RPBE": -1.07, "BEEF-vdW": -1.13, "r²SCAN+rVV10": -1.07, "range": "0.22 eV, 21% of their mean size", "signs": "agree"}, "in_rev-vdW-DF2": {"move_off_the_site_Å": 0.47, "height_over_the_clean_face's_outermost_atoms_Å": 0.24, "nearest_neighbours_Å": {"Ni": [2.57, 2.6, 2.65, 2.88, 3.05], "Si": [2.57, 2.59, 2.81]}, "bader_charge_e": -0.64, "largest_move_of_a_film_atom_Å": 0.44, "it_and_its_neighbours_Å": "Pt 0.00 0.00 0.24; Ni 1.44 0.03 -1.89; Si 0.26 1.96 -1.40; Si -0.40 -2.56 0.12; Ni -0.92 -1.35 -1.79; Ni -2.64 0.09 -0.01; Si 2.68 0.79 0.01; Ni -1.36 2.53 -0.01; Ni 2.67 -1.45 -0.11"}}, {"site_under_the_outermost_atoms_Å": 1.6, "the_guest_lies": "in the site", "formation_energy_eV": {"rev-vdW-DF2": 0.59, "RPBE": 0.36, "BEEF-vdW": 0.37, "r²SCAN+rVV10": 0.56, "range": "0.23 eV, 49% of their mean size", "signs": "agree"}, "energy_over_that_at_5.0_Å_eV": {"rev-vdW-DF2": -0.93, "RPBE": -1.02, "BEEF-vdW": -1.04, "r²SCAN+rVV10": -1.05, "range": "0.12 eV, 12% of their mean size", "signs": "agree"}, "in_rev-vdW-DF2": {"move_off_the_site_Å": 0.63, "height_over_the_clean_face's_outermost_atoms_Å": -1.28, "nearest_neighbours_Å": {"Si": [2.33, 2.48, 2.71, 2.77], "Ni": [2.47, 2.55, 2.76, 2.76, 2.78]}, "bader_charge_e": -0.93, "largest_move_of_a_film_atom_Å": 1.4, "it_and_its_neighbours_Å": "Pt 0.00 0.00 -1.28; Si -1.97 -0.32 -0.07; Ni 1.45 1.50 0.05; Si 2.01 -0.78 -0.05; Ni 0.10 -1.19 -3.53; Si -0.58 -2.60 -1.76; Ni -0.14 2.73 -1.60; Ni 1.35 1.27 -3.33; Si -2.02 -0.19 -3.17; Ni -2.40 1.39 -1.49"}}, {"site_under_the_outermost_atoms_Å": 3.3, "the_guest_lies": "in the site", "formation_energy_eV": {"rev-vdW-DF2": 1.01, "RPBE": 0.8, "BEEF-vdW": 0.8, "r²SCAN+rVV10": 1.0, "range": "0.21 eV, 23% of their mean size", "signs": "agree"}, "energy_over_that_at_5.0_Å_eV": {"rev-vdW-DF2": -0.5, "RPBE": -0.58, "BEEF-vdW": -0.61, "r²SCAN+rVV10": -0.61, "range": "0.11 eV, 19% of their mean size", "signs": "agree"}, "in_rev-vdW-DF2": {"move_off_the_site_Å": 0.44, "height_over_the_clean_face's_outermost_atoms_Å": -3.0, "nearest_neighbours_Å": {"Si": [2.42, 2.69, 2.76, 2.83, 2.87], "Ni": [2.56, 2.57, 2.61, 2.64, 2.67, 2.75]}, "bader_charge_e": -0.76, "largest_move_of_a_film_atom_Å": 0.77, "it_and_its_neighbours_Å": "Pt 0.00 0.00 -3.00; Si 0.37 2.05 -1.77; Ni -1.13 -1.66 -1.42; Ni 1.42 0.01 -5.15; Ni -2.58 -0.12 -3.34; Ni 1.92 0.08 -1.19; Ni -0.97 -1.44 -5.03; Si -0.25 0.09 -0.32; Ni -1.35 2.38 -3.32; Si 0.27 2.01 -4.87; Si 1.23 -2.09 -1.54; Si 2.74 0.77 -3.34"}}, {"site_under_the_outermost_atoms_Å": 5.0, "the_guest_lies": "in the site", "formation_energy_eV": {"rev-vdW-DF2": 1.52, "RPBE": 1.38, "BEEF-vdW": 1.41, "r²SCAN+rVV10": 1.61, "range": "0.23 eV, 16% of their mean size", "signs": "agree"}, "in_rev-vdW-DF2": {"move_off_the_site_Å": 0.16, "height_over_the_clean_face's_outermost_atoms_Å": -4.87, "nearest_neighbours_Å": {"Si": [2.46, 2.57, 2.98], "Ni": [2.5, 2.5, 2.52, 2.57, 2.59, 2.61]}, "bader_charge_e": -0.72, "largest_move_of_a_film_atom_Å": 0.36, "it_and_its_neighbours_Å": "Pt 0.00 0.00 -4.87; Si -1.84 -0.62 -3.37; Ni 0.32 -1.59 -6.76; Ni 0.32 -1.71 -3.06; Ni 0.05 2.52 -4.98; Si -1.83 -0.59 -6.57; Ni 1.61 0.98 -3.12; Ni -2.38 1.01 -4.98; Ni 1.56 0.94 -6.73; Si -0.35 -2.96 -4.95"}}], "doubts": ["Some of these results are doubtful; see the notes after them."], "notes_on_the_results": {"doubts": ["The state at 1.6 Å has one of the film's atoms 1.4 Å off its site, so its energy includes that rearrangement."]}, "run_times": ["rev-vdW-DF2 single points on a crystal at several volumes in VASP, 3 runs (1 to 8 atoms): 353 to 1,259 s each on 16 vCPUs (AMD EPYC, Intel Xeon).", "RPBE single points on a crystal at several volumes in VASP, 3 runs (1 to 8 atoms): 21 to 200 s each on 16 vCPUs (AMD EPYC).", "BEEF-vdW single points on a crystal at several volumes in VASP, 3 runs (1 to 8 atoms): 395 to 592 s each on 16 vCPUs (AMD EPYC).", "r²SCAN+rVV10 single points on a crystal at several volumes in VASP, 3 runs (1 to 8 atoms): 132 to 719 s each on 16 vCPUs (AMD EPYC).", "a search with the learned potential PET-MAD, 5 runs (56 atoms): 45 to 72 s each on 16 vCPUs (AMD EPYC, Intel Xeon).", "rev-vdW-DF2 relaxation of a slab in VASP, with the learned potential PET-MAD choosing the steps, 8 runs (56 atoms): 355 to 908 s each on 16 vCPUs (AMD EPYC, Intel Xeon).", "rev-vdW-DF2 single point on a slab in VASP, with Bader's charges by critic2, 5 runs (56 atoms): 396 to 689 s each on 16 vCPUs (AMD EPYC, Intel Xeon).", "RPBE, BEEF-vdW and r²SCAN+rVV10 single points on a slab in VASP, 5 runs (56 atoms): 1,682 to 2,343 s each on 16 vCPUs (AMD EPYC, Intel Xeon).", "rev-vdW-DF2 test for spin in VASP, 5 runs (56 atoms): 1,122 to 3,100 s each on 16 vCPUs (AMD EPYC)."]}